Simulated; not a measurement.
{"formula": "Ti6Sn2O", "space_group": "P-3m1", "property": "dilute substitutional solute", "of": {"solute": "Cu"}, "method": {"name": "r²SCAN supercell, relaxed in a fixed cell and corrected for its strain", "program": "dft", "known_error": "In pure non-magnetic metals, plain r²SCAN missed 22 measured heats of solution by 0.13 eV on average and up to 0.5, 32 changes of volume by 0.6 Å³ and up to 3.8, with transition metals' the worst, and 18 bindings with a vacancy by 0.07 eV and up to 0.2, and all three heats at saturation were 0.3 to 0.7 eV too high; no compound was checked; no magnet was checked in this functional."}, "notes": ["One atom of Cu took the place of one of Sn or Ti or O in an antiferromagnetic supercell of 54 atoms that repeats every 9.6 Å, and the atoms were relaxed in the fixed cell. Each of three unlike sites was calculated.", "The values leave out spin–orbit coupling."], "caution": "The crystal's structure or ground state is in some doubt; see the notes after the results.", "structure": {"cell": {"a": 5.91, "c": 4.783}, "sites": [["Ti", "6i", 0.1644, 0.8356, 0.2615], ["Sn", "2d", "1/3", "2/3", 0.7562], ["O", "1a", 0, 0, 0]], "relaxed_in": "r²SCAN", "starting_structure": "a guess, made by putting other elements into another crystal's structure, and relaxing or resizing it with learned potentials"}, "values": {"replaces": "Sn", "heat_of_solution_from_its_element_eV": 0.45, "chemical_potential_of_the_replaced_atom_for_that_heat_from_its_element_eV": -1.06, "replaces_at_saturation": "Ti", "heat_of_solution_at_saturation_eV": 0.64, "change_of_volume_Å3_per_solute_atom": -7.6}, "ground_state": {"method": "r²SCAN", "program": "dft", "energy_above_hull_meV_per_atom": 0, "magnetic_order": "antiferromagnetic", "kind_of_order_is_decided_in_this_method": false}, "notes_on_the_results": {"notes": ["Its heat of solution on Sn is 0.45 eV, counted from fcc Cu (space group Fm-3m). That is for the growth of the host that favours the solute most, with a chemical potential, counted from the element at 0 K, of −1.06 eV for Sn, in equilibrium with solid Ti₃O from the Materials Project and solid Ti₃Sn from the Materials Project. The heat would be 0.53 eV on Ti and 2.37 eV on O, in the growth that favours each. So those differences needn't be site preferences. The Cu prefers the site of Sn to that of Ti by 0.43 eV where the host is grown poorest in Sn, the site of Ti to that of Sn by 0.63 eV where it is poorest in Ti, and the site of Sn to that of Ti by 0.34 eV where it is poorest in O. At saturation the heat on Ti is 0.64 eV, with chemical potentials, counted from the elements at 0 K, of −0.04 eV for Cu and −0.37 eV for Ti, in equilibrium with solid TiO from the Materials Project, solid Ti₄Cu₂O from the Materials Project and solid Ti₅CuSn₃ from the Materials Project. The higher the heat at saturation, the less dissolves.", "With the Cu on Sn, relaxing moves the nearest atoms: 12 Ti by 0.05 Å inwards. The Cu ends 0.03 Å off the site, and as nearest neighbours has 12 Ti at 2.86 to 2.95 Å. By the cell's stress and the host's bulk modulus, each atom of Cu would shrink the crystal by 7.6 Å³, or 47% of a mean atom's volume. For the fixed cell's strain, 0.02 eV has been taken off its energy there. The Cu itself has next to no moment. The cell has a net moment of 0.58 μB.", "On Ti the Cu would change the volume by −2.3 Å³, and has 1 O at 2.56 Å, 4 Sn at 2.72 to 2.97 Å and 6 Ti at 2.73 to 2.99 Å. On O it would change the volume by +14.8 Å³, and has 6 Ti at 2.33 Å.", "No site between the atoms was calculated. Each cell was relaxed again after the Cu had been pushed 0.3 Å off its place, so that no symmetry could hold it. That relaxation gained 0.04 eV for the lone Cu on O, but a later run or check failed there, so the results above leave that out. A lower form may still have been missed. Zero-point motion and the entropy of vibrations are left out.", "The remaining notes are on the crystal's structure and ground state.", "The magnetic order is undecided, since the lowest states are too close to rank with confidence. Only some starts reach its moments, and DFT often gives such a metal moments that the real one lacks, so this one's may not be real."]}, "run_times": {"this_property": ["Choice of a supercell: 2 s on 16 vCPUs (AMD EPYC).", "r²SCAN single point, 15 runs (spin-polarised): from 26 s (18 atoms, 576 k-points) to 26 min (54 atoms, 192 k-points) on 16 vCPUs, summing to 60 min.", "r²SCAN relaxation in a fixed cell, 10 runs (54 atoms, 3×3×3 k-mesh, spin-polarised): from 44 s (5 steps) to 15 min (10 steps) on 16 vCPUs, summing to 49 min.", "Together these used 29 vCPU-hours.", "Its runs, timed or not, include those on the perfect crystal, but not any shared ones behind its elements' energies and its competing phases."]}}